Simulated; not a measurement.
{"formula": "BaZr2F10", "space_group": "C2/c", "property": "lattice thermal conductivity", "of": {"temperature_K": 300}, "method": {"name": "the phonons' Boltzmann equation with three-phonon, four-phonon and isotope scattering, and wave-like tunnelling between branches, on forces from r²SCAN", "program": "The DFT code, phono3py 4.13 and FourPhonon 1.3, with our own scripts for the force constants", "known_error": "In our tests near 300 K, some in PBEsol, crystals that were too anharmonic for this method or had imaginary modes came out at 0.3 to 4 times the measured value."}, "notes": ["An element's sites are numbered in the order in which the structure lists them.", "Wavevectors q are in the reciprocal axes of the conventional cell.", "The remaining notes are on the crystal's structure and ground state.", "The gap of a halide in r²SCAN is typically 25 to 35% too narrow, by our tests."], "caution": "Some of these results are doubtful; see the notes after them.", "structure": {"cell": {"a": 6.074, "b": 15.644, "c": 8.779, "beta": 106.65}, "sites": [["Ba", "4e", 0, 0.0699, 0.25], ["Zr", "8f", 0.1874, 0.3447, 0.0972], ["F", "4e", 0, 0.2988, 0.25], ["F", "4e", 0, 0.7987, 0.25], ["F", "8f", 0.1121, 0.3602, 0.5636], ["F", "8f", 0.1487, 0.2068, 0.0701], ["F", "8f", 0.194, 0.0552, 1.0001], ["F", "8f", 0.2412, 0.4328, 0.2663]], "relaxed_in": "r²SCAN", "starting_structure": "a measured one from the Crystallography Open Database"}, "values": {"conductivity_W_per_m_K": null}, "ground_state": {"method": "r²SCAN", "program": "dft", "energy_above_hull_meV_per_atom": 14, "magnetic_order": "none"}, "notes_on_the_results": {"notes": ["The conductivity isn't settled, since at 300 K the calculated widths of its phonons are on average 15.2% of their frequencies, counting none as over 100%, and we trust this perturbation theory only up to 8%. Without four-phonon scattering, whose calculated rates are unsure once they are so high, the mean width would be 8.7%. The fitted force constants give no imaginary phonon.", "The solution itself came to 0.73 W/(m K), as a mean over directions. That and the figures below may be far off, and count as no values. In our tests, crystals that were too anharmonic mostly came out at 0.4 to 0.9 times their measured conductivities, but CuI at 4 times. The force constants were fitted to the forces in 70 randomly displaced supercells, with Born charges found by perturbation theory with r²SCAN.", "By direction, the solution came to 0.80 W/(m K) along a, 0.53 along b and 0.90 along c, and its principal values are 0.53, 0.73 and 0.92. The lowest lies along b.", "The heat capacity is 2.28 MJ/(m³ K). In displacements as large as classical thermal motion's, the cubic forces are 17% of the harmonic ones. The strongest bonds set that figure, which says little of a loosely held atom. Over all the modes, most of which carry little heat, the phonons' widths are on average 15.2% of their frequencies, and would be 8.7% without four-phonon scattering. Four-phonon collisions make 35% of the scattering of those that carry the heat.", "Half of the heat is carried by phonons below 65 cm⁻¹, and nine tenths below 462, in a spectrum that reaches 633. Half is carried by free paths of over 0.65 nm, in modes that hold 3.4% of the heat capacity. Half is carried by phonons that are faster than 1.7 km/s, and half by those that live longer than 0.42 ps. These medians follow whichever modes still carry the heat, so more scattering can raise them.", "By frequency, in steps of 100 cm⁻¹ from zero, the shares of the heat are 58, 9, 10, 10, 6 and 6%, with 2% above 600. By branch, counted from the lowest at each wavevector, the first 6 carry 9, 20, 11, 5, 4 and 1%, and the other 72 together 51%.", "These are the 8 modes with the largest shares of the heat on this mesh of 210 wavevectors, each with its number of equivalent wavevectors, its frequency, speed and lifetime, and their joint share: branch 2 at q = (1/7, 0, 0), ×2, 22 cm⁻¹, 4.6 km/s, 6.2 ps, 10.8%; branch 2 at q = (0, 0, 1/5), ×2, 23 cm⁻¹, 3.1 km/s, 3.0 ps, 2.4%; branch 3 at q = (0, 1/3, 0), ×2, 26 cm⁻¹, 3.5 km/s, 2.5 ps, 2.3%; branch 1 at q = (0, 1/3, 1/5), ×4, 19 cm⁻¹, 1.7 km/s, 4.7 ps, 1.8%; branch 3 at q = (0, 0, 1/5), ×2, 30 cm⁻¹, 4.7 km/s, 0.77 ps, 1.4%; branch 1 at q = (1/7, 0, 1/5), ×2, 18 cm⁻¹, 2.8 km/s, 2.2 ps, 1.1%; branch 1 at q = (1/7, 1/3, 1/5), ×4, 23 cm⁻¹, 1.8 km/s, 2.3 ps, 0.8%; branch 3 at q = (1/7, 1/3, 0), ×4, 35 cm⁻¹, 3.0 km/s, 0.68 ps, 0.8%. The modes nearest Γ also stand for the longer waves that the mesh misses, so their shares, and those of the lowest frequencies, depend on the mesh. The four-phonon rates are sampled at random, so the lifetime and share of a mode that is scattered mostly that way can be far off.", "It would be 30% higher without four-phonon scattering, the same with one isotope of each element, and the same by relaxation times, which treat every collision as resisting the flow. Tunnelling between modes gives 68% of it, or 0.50 W/(m K), which is left out of the shares of the heat above. Our own correction for the longest sound waves, which phono3py's mesh samples poorly, gives 4% of the conductivity. In grains of 100 nm, whose walls scatter every phonon, it is 0.72 W/(m K), or 99% as much. Of the heat in those grains, tunnelling aside, half is carried below 75 cm⁻¹ and nine tenths below 467, and the lowest three branches carry 37%. With the bulk crystal's tunnelling, the conductivity within such a grain is 0.79 W/(m K) along a, 0.53 along b and 0.88 along c. Tunnelling isn't calculated again for the mean values without four-phonon scattering, with one isotope of each element and in grains, but is held at 0.50 W/(m K).", "By the fitted force constants, the lowest optical mode at Γ is 31 cm⁻¹, with 83% of its kinetic energy on F (37% on F6 and 19% on F2) and 16% on Zr; and the lowest mode of the waves that double the cell, at q = (1/2, 1/2, 1/2), is 16 cm⁻¹, with 80% of its kinetic energy on F (39% on F6 and 16% on F5) and 12% on Ba. Under 40 cm⁻¹ the fit can be off by tens of cm⁻¹, and can hide a weak instability.", "At 300 K its phonons are strongly damped. Heat then also shifts their frequencies, which is left out, and can change the value by a third or more.", "In its harmonic spectrum, by frozen waves, a mode at Γ or on the zone's boundary is too soft, beside the calculation's noise, to be sure of its frequency or that it's real."]}, "run_times": {"this_property": ["Drawing of randomly displaced supercells: 3 s on 4 vCPUs (AMD EPYC).", "r²SCAN single point, 6 runs (78 atoms, 2 k-points): 16 to 19 s each on 4 vCPUs (AMD EPYC), summing to 1.8 min.", "r²SCAN single point, 68 runs: from 9 s (104 atoms, 2 k-points) to 30 s (130 atoms, 4 k-points) on 16 vCPUs, summing to 18 min.", "r²SCAN DFPT permittivity and Born charges with their ground state (26 atoms, 24 k-points, further k-points of its own for the field's response): 17 s on 16 vCPUs (AMD EPYC).", "phono3py and FourPhonon, phonon Boltzmann transport with three-phonon scattering and randomly sampled four-phonon processes, after a fit of force constants to given forces (26 atoms, 210 three-phonon q-points): 11 min on 16 vCPUs (AMD EPYC).", "Together these used 7.8 vCPU-hours."]}}